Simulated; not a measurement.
{"formula": "Hf2FeCo2IrAl2", "space_group": "P-4m2", "property": "Bader charges", "method": {"name": "r²SCAN, with Bader's analysis of the density", "program": "our DFT code", "known_error": "In our tests on over 100 crystals, our DFT code's and VASP's mean charges of an element differed by 0.01 e in the median, and by about 0.3 e at most, in perchlorates, where our DFT code's match a calculation with all the electrons."}, "notes": ["Sites are numbered by element in the order of the structure's list, and are given only where an element's atoms differ by 0.05 e or more.", "A Bader charge is not an oxidation state: in a salt it's usually smaller, and in an alloy it also counts how the atoms share the space.", "Our own script averages the atoms' charges, and gives any maximum of the density on a bond between two like atoms of a non-metal or metalloid to those atoms.", "Electrons between the atoms, as in an electride, count as an atom's unless the density has a maximum there.", "The values leave out spin–orbit coupling.", "The remaining notes are on the crystal's structure and ground state.", "r²SCAN puts the magnetic metals Cr, Fe and Co too low in energy beside many of their compounds, so one that has been made can seem unstable, most of all where that element is among its competing phases.", "r²SCAN can give a metal moments that are too large, or that the real one lacks, and can choose the wrong order."], "caution": "The crystal's structure or ground state is in some doubt; see the notes after the results.", "values": {"mean_charges_e": {"Hf": 1.51, "Fe": -1.43, "Co": -1.01, "Ir": -2.69, "Al": 1.56}, "charges_of_unlike_sites_e": {"Co1": -1.22, "Co2": -0.81}, "mean_basin_volumes_Å3": {"Hf": 12.4, "Fe": 17.4, "Co": 15.7, "Ir": 25.1, "Al": 7.4}}, "structure": {"cell": {"a": 4.299, "c": 6.139}, "sites": [["Hf", "2g", 0, 0.5, 0.2404], ["Fe", "1a", 0, 0, 0], ["Co", "1b", 0.5, 0.5, 0], ["Co", "1d", 0, 0, 0.5], ["Ir", "1c", 0.5, 0.5, 0.5], ["Al", "2g", 0, 0.5, 0.7554]], "relaxed_in": "r²SCAN", "starting_structure": "a calculated one from the Open Quantum Materials Database"}, "ground_state": {"method": "r²SCAN", "program": "our DFT code", "energy_above_hull_meV_per_atom": 51, "magnetic_order": "antiferromagnetic", "kind_of_order_is_decided_in_this_method": false}, "notes_on_the_results": {"notes": ["The remaining notes are on the crystal's structure and ground state.", "The magnetic order is undecided, since the lowest states are too close to rank with confidence.", "In its magnetic order, a distortion strains the crystal by up to 0.7%, which is averaged out in the structure that is given."]}, "run_times": {"this_property": ["Our DFT code, r²SCAN single point with Bader charges (16 atoms, 384 k-points, spin-polarised): 2.9 min on 16 vCPUs (AMD EPYC)."]}}